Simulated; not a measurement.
{"formula": "Ta3N5", "space_group": "Cmcm", "property": "point defect", "of": {"defect": "N vacancy", "site": ["N", "8f", 0, 0.047, 0.1188]}, "method": {"name": "r²SCAN supercell at one k-point, searched from several starting structures in PBEsol, corrected for its size, and set against HSE06's band edges, with the energies of the states that are stable or nearly so from a larger supercell of 160 atoms", "program": "VASP 6.6.1, with our DFT code for the band edges and the permittivity, and pydefect 0.10.1 for the correction", "known_error": "Seven anion vacancies' levels were 0.6 eV from measured ones on average; formation energies were 0.5 eV off for Schottky and Frenkel pairs, nearly all in halides, and a like calculation of neutral oxygen vacancies was 0.8 eV off; those tests had no larger supercell."}, "notes": ["An element's sites are numbered in the order in which the structure lists them.", "The remaining notes are on the crystal's structure and ground state.", "The gap in r²SCAN is typically 20 to 30% too narrow, by our tests."], "caution": "Some of these results are doubtful; see the notes after them.", "structure": {"cell": {"a": 3.873, "b": 10.26, "c": 10.296}, "sites": [["Ta", "4c", 0, 0.1968, 0.25], ["Ta", "8f", 0, 0.1334, 0.56], ["N", "4c", 0, 0.7631, 0.25], ["N", "8f", 0, 0.047, 0.1188], ["N", "8f", 0, 0.3079, 0.0741]], "relaxed_in": "r²SCAN", "starting_structure": "a measured one from the Crystallography Open Database"}, "values": {"host_band_gap_eV": 2.24, "stable_charges": [3, 1], "further_charges_may_be_stable": true, "transition_levels": [{"charges": "+3/+1", "above_valence_band_eV": 1.82, "below_conduction_band_eV": 0.41}], "formation_energy_with_fermi_level_at_valence_band_top_eV": {"+3": -3.36, "+2": -1.53, "+1": 0.29}, "formation_energy_with_fermi_level_in_mid_gap_eV": 0.0, "growth_for_these_energies": {"chemical_potentials_from_elements_at_0_K_eV": {"N": -1.02}, "in_equilibrium_with": ["solid TaN from the Materials Project"]}, "capture_of_a_carrier": {"charge_before": 1, "captures": "hole", "zero_phonon_line_eV": 1.82, "relaxation_energy_eV": 0.5, "mean_phonon_energy_meV": 49, "huang_rhys_factor": 10.3, "classical_barrier_to_nonradiative_capture_eV": 0.87, "emission_peak_if_radiative_eV": 1.32, "emission_width_at_300_K_eV": 0.43}}, "ground_state": {"method": "r²SCAN", "program": "our DFT code", "energy_above_hull_meV_per_atom": 0, "magnetic_order": "none"}, "notes_on_the_results": {"notes": ["Charges from +3 to +1 were calculated, in a supercell of 80 atoms whose images lie 10.3 Å apart. There, at one mean-value k-point, away from Γ, VASP relaxed 16 defect structures with PBEsol, and then, with r²SCAN, the best at each charge that the defect held. A relaxation stops, often at its first step in the second functional, once it is predicted to gain under 4 meV more in the first or 8 meV in the second, and that gain is counted. One that runs out of steps may have up to 50 meV left. The size correction (after Kumagai and Oba) uses a static permittivity of 33 to 56 by axis. Each of three sites of N had its own search through the charges. The numbers here are for the site N2, on which the defect costs least in r²SCAN, to within 0.1 eV, in mid-gap.", "Aligned by the mean electrostatic potential, HSE06's valence-band top lies 0.43 eV below r²SCAN's, and its conduction-band bottom 0.22 eV above r²SCAN's, whose gap is 1.58 eV with the supercell's settings. These values leave out spin–orbit coupling, which hardly changes the ground state's gap. Unless it is said below, a deep level stays put while those edges move, so its depth changes by that edge's shift.", "With r²SCAN, VASP also relaxed the states that are stable or nearly so in a larger supercell, of 160 atoms whose images lie 12.9 Å apart, and corrected them likewise. That changed their energies by −0.15 eV at +3, −0.04 eV at +2 and +0.02 eV at +1. The results include those changes, while the structures, the relaxation that follows a capture and any other state's energy are the first cell's. Counting from the valence-band top, the first cell alone gave (+3/+2) at 1.72 eV; (+2/+1) at 1.76 eV; (+1/0) shallow, under 0.01 eV from the conduction-band bottom by a hydrogen-like model. Not all of that is settled. A still larger cell might move the formation energy by up to as much again, either way.", "The level (+3/+1) takes more than one electron at once, but there the charge +2 lies 0.01 eV higher, so near that a negative U isn't shown.", "At a charge of +3, its 3 nearest Ta (at first 1.95 to 2.05 Å away) move about 0.3 Å outwards. At a charge of +1, its 3 nearest Ta (at first 1.95 to 2.05 Å away) move about 0.1 Å outwards.", "By these energies the crystal can't form from N₂ at 1000 K and 1 bar (−1.03 eV for N), so the growth that needs the least of that gas is taken, whether or not it is the best.", "At a charge of +1 the defect can capture a hole from the valence-band top, which frees 1.82 eV. The atoms then move, by 2.5 amu^½ Å in mass-weighted distance, and give 0.50 eV to phonons, so the emission peaks at 1.32 eV. Of that relaxation, 0.15 eV is the correction for the cell's size, mostly for the ions' polarisation beyond it. The motion and its forces are only those within the cell. By the forces that set off that motion, the phonons' mean energy is 49 meV, and so the Huang–Rhys factor is 10. That makes the band 0.37 eV wide at half its height in the cold, and 0.43 eV at 300 K. The two states' parabolas cross 0.87 eV up, which is the classical barrier to capture without light. Any error in HSE06's gap passes into these energies. This capture is at the level (+2/+1), 1.82 eV above the valence-band top and 0.42 eV below the conduction-band bottom. That isn't among the levels above, since the state at a charge of +2 misses being stable by 0.01 eV where it comes nearest. In that state, with one unpaired electron and 42% of the atoms' spin on two Ta, its 3 nearest Ta (at first 1.95 to 2.05 Å away) move about 0.2 Å outwards. Stiff modes rule the phonons' mean energy, so the Huang–Rhys factor is a lower bound. In our tests in GaN, this method's emission peaks were 0.15 to 0.9 eV too low.", "No run was made at a negative charge, since the search stops where PBEsol shows no level of the defect's own for more electrons, so such a state isn't ruled out.", "The levels on the other sites are only for information, and are from r²SCAN's energies in the first supercell, counted from HSE06's valence-band top. On N3 it costs 0.22 eV more in mid-gap, and has (+3/+2) at 1.40 eV; (+2/+1) at 1.40 eV; (+1/0) not settled. On N1 it costs 0.46 eV more in mid-gap, and has (+3/+2) at 1.45 eV; (+2/+1) at 1.47 eV; (+1/0) shallow, under 0.01 eV from the conduction-band bottom by a hydrogen-like model. So a lower state on another site may have been missed.", "A separate search, for the crystal's doping limits, found this defect lower in the first supercell, with a formation energy at the valence-band top of −0.19 eV at a charge of +1, though perhaps on another site. So a stable charge or a level may be missing or wrong here. No charge more negative than +1 was calculated. The defect may rearrange again to take more carriers, so which of those are stable isn't known.", "These numbers aren't settled, and are only for information. With the Fermi level at the valence-band top, the formation energy came out at 2.52 eV at a charge of 0. Counted from the valence-band top, the runs put the level (+1/0) at 2.23 eV.", "With the Fermi level less than 1.12 eV above the valence-band top its energy is below zero, so it would form until it had pushed the Fermi level back."]}, "run_times": {"this_property": ["Our DFT code, r²SCAN single point (16 atoms, 48 k-points): 7 s on 4 vCPUs (AMD EPYC).", "Our DFT code, HSE06 single point with band energies (16 atoms, 81 k-points, bands at 10 k-points): 2.4 min on 16 vCPUs (AMD EPYC).", "Our DFT code, r²SCAN single point with band energies (16 atoms, 96 k-points, bands at 4 k-points): 10 s on 4 vCPUs (AMD EPYC).", "Our DFT code, r²SCAN DFPT Γ-point phonons, permittivity and Born charges with their ground state (16 atoms, 80 k-points, further k-points of its own for the field's response): 58 s on 16 vCPUs (Intel Xeon).", "pydefect, finite-size charge corrections, 30 runs: 2 to 3 s each on 4 vCPUs, summing to 66 s.", "Its runs, timed or not, include those on the perfect crystal, and any on an element, but not those behind its hull of competing phases."]}}